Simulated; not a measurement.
{"formula": "Na2TiWO6", "space_group": "P4mm", "property": "refractive index and optical absorption", "method": {"name": "r²SCAN by independent particles, moved to HSE06's gap, without excitons, local fields, phonons or spin–orbit coupling", "program": "dft", "known_error": "In our tests on 54 crystals with direct gaps over 1.2 eV, it missed the refractive index measured below the gap by 3% on average, while Abbe numbers were about a quarter too high, and absorption near the edge was often only half the measured."}, "notes": ["If p, d or f levels of W form a band edge, spin–orbit coupling mixes them, which can brighten a weak or forbidden transition, though not one that parity forbids, and can shrink the spread between polarisations.", "The onsets share the error of HSE06's gap. In our tests on 25 oxides of early transition metals to which it gave 2 to 4 eV, HSE06 missed the measured gap, mostly an edge of absorption, by 0.4 eV on average, and was usually too wide.", "The remaining notes are on the crystal's structure and ground state.", "The gap in r²SCAN is typically 20 to 30% too narrow, by our tests."], "structure": {"cell": {"a": 5.42, "c": 3.96}, "sites": [["Na", "2c", 0.5, 0, 0], ["Ti", "1a", 0, 0, 0.5217], ["W", "1b", 0.5, 0.5, 0.5221], ["O", "1a", 0, 0, 0.0795], ["O", "1b", 0.5, 0.5, 0.066], ["O", "4d", 0.2555, 0.2555, 0.5758]], "relaxed_in": "r²SCAN", "starting_structure": "a calculated one from the Alexandria database"}, "values": {"refractive_index_at_long_wavelengths": 2.18, "electronic_permittivity": 4.74, "refractive_index_at_589_nm": 2.27, "refractive_index_at_589_nm_by_polarisation": {"across c": 2.31, "along c": 2.19}, "birefringence_at_long_wavelengths": 0.089, "birefringence_at_589_nm": 0.122, "abbe_number": 17, "onset_of_direct_absorption_at_1_per_μm_eV": 3.87, "onset_above_band_gap_eV": 0.93, "onset_of_direct_absorption_at_10_per_μm_eV": 3.97, "direct_absorption_at_589_nm_per_μm": 0, "efficiency_of_an_ideal_solar_cell_0.5_μm_thick_by_direct_absorption_percent": 0.2}, "ground_state": {"method": "r²SCAN", "program": "dft", "energy_above_hull_meV_per_atom": 38, "magnetic_order": "none"}, "notes_on_the_results": {"notes": ["Every transition is moved up by 1.01 eV, which makes the least direct gap 2.96 eV, as in HSE06. That is also its band gap, to within 0.02 eV.", "The transition across r²SCAN's least direct gap, at Γ, is forbidden or nearly so: its Kane energy 2|p|²/m is under 0.01 eV. The first transition at that point whose mean Kane energy is 1 eV or more lies 1.02 eV higher.", "Direct absorption that is under 1 per μm, but can still matter in a thick piece, begins at the least direct gap of 2.96 eV.", "Some polarisation reaches 1 per μm at 3.85 eV, and at 4.60 eV all of them do, a spread of 0.74 eV. By axis, it is first reached at 3.85 eV across c and 4.60 eV along c.", "Up to 10 eV, the mean ε₂, smoothed by 0.1 eV, has peaks of 7.9 at 5.2 eV, 10 at 6.2 eV and 3.6 at 7.5 eV.", "Sunlight (AM1.5G) offers 2.2 mA/cm² above the band gap of 2.95 eV, of which a film 500 nm thick on a mirror, with no reflection at its front, absorbs 0.1. With only the radiative loss of a perfect absorber with that gap, a film's efficiency would be 0.2%."]}, "run_times": {"this_property": ["HSE06 single point with band energies (10 atoms, 108 k-points, bands at 3 k-points): 16 s on 16 vCPUs (Intel Xeon).", "r²SCAN single point with independent-particle optics (10 atoms, 175 k-points, 78 bands, k·p interpolation between the k-points): 50 s on 4 vCPUs (Intel Xeon).", "r²SCAN single point with independent-particle optics (10 atoms, 175 k-points, 1 k-point for the optics, 25 empty bands): 15 s on 4 vCPUs (Intel Xeon).", "Together these used 8.6 vCPU-minutes."]}}